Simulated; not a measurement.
{"formula": "WCrB2", "space_group": "I-4m2", "property": "relaxed structure and formation energy", "method": {"name": "r²SCAN", "program": "dft", "known_error": "On magnetic metals in our tests, it missed measured formation enthalpies by 0.08 eV per atom and volumes by 2% on average. Its competing phases and elements may have used any of our builds. Put on one zero, their energies agreed within 0.13 meV per atom in nine of ten, but about one magnetic run in fifty ended in another state."}, "notes": ["A learned potential took the relaxation's first steps, and DFT finished it. No distortion of lower symmetry was looked for, except any that an order of spins or orbitals brings, so the crystal may be unstable against one.", "The values with spin–orbit coupling rest on a further run, with no atom moved and the spins started along c. All the others leave it out.", "The hull is built from a list of measured and predicted phases of these elements, in the same method. Most of those were relaxed by a learned potential and then loosely by DFT, which in a few left the potential's cell as it was.", "In our tests the cohesive energies of 22 transition metals missed by 0.4 eV per atom on average, and a compound carries its elements' errors in proportion.", "The states at the Fermi level are averaged over about 0.1 eV.", "A label such as B1 counts that element's sites, in the structure's order.", "The formation energy is relative to bcc W, antiferromagnetic bcc Cr and α-rhombohedral B.", "r²SCAN puts the magnetic metals Cr, Fe and Co too low in energy beside many of their compounds, so one that has been made can seem unstable, most of all where that element is among its competing phases. In our tests, the formation energies of CoSb, Co₂P, Zr₂Co, HfCo₂, FeGe, FeSi and Cr₃Si lay about 0.1 to 0.2 eV per atom above measured ones, but those of Pt's alloys with Cr or Fe (CrPt₃, FePt, FePt₃ and Fe₃Pt) lay about as far below.", "r²SCAN can give a metal moments that are too large, or that the real one lacks, and can choose the wrong order."], "structure": {"cell": {"a": 3.056, "c": 16.283}, "sites": [["W", "4e", 0, 0, 0.1956], ["Cr", "4f", 0, 0.5, 0.0519], ["B", "4e", 0, 0, 0.3513], ["B", "4f", 0, 0.5, 0.5859]], "relaxed_in": "r²SCAN", "before_relaxation": {"source": "a calculated one from the Open Quantum Materials Database", "space_group": "I-4m2", "cell": {"a": 3.04, "c": 16.444}, "sites": [["W", "4e", 0, 0, 0.1944], ["Cr", "4f", 0, 0.5, 0.0513], ["B", "4e", 0, 0, 0.3533], ["B", "4f", 0, 0.5, 0.5845]]}}, "values": {"formation_energy_eV_per_atom": -0.405, "energy_above_hull_meV_per_atom": 0, "cohesive_energy_eV_per_atom": 6.36, "band_gap_eV": 0.0, "states_at_fermi_level_per_eV_per_atom": 0.27, "unenhanced_sommerfeld_coefficient_mJ_per_K2_per_mol_of_atoms": 0.64, "density_g_per_cm3": 11.25, "volume_Å3_per_atom": 9.5, "magnetic_order": "antiferromagnetic", "kind_of_order_is_decided_in_this_method": true, "net_moment_μB_per_formula_unit": 0.0, "formation_energy_with_spin_orbit_eV_per_atom": -0.395, "band_gap_with_spin_orbit_eV": 0.0, "states_at_fermi_level_with_spin_orbit_per_eV_per_atom": 0.27, "dimensions_of_bonding": 3, "is_polar": false, "nearest_neighbours_Å": {"B–B": 1.84, "Cr–B": 2.2, "W–B": 2.29}, "neighbours": {"W": "7 B (4 at 2.29, 2 at 2.35 and 1 at 2.54 Å), 2 Cr at 2.79 Å and 8 W (4 at 2.79 and 4 at 3.06 Å)", "Cr": "7 B (2 at 2.20, 4 at 2.23 and 1 at 2.24 Å), 8 Cr (4 at 2.74 and 4 at 3.06 Å) and 2 W at 2.79 Å", "B1": "2 B at 1.84 Å (112° apart), 2 Cr at 2.20 Å and 5 W (4 at 2.29 and 1 at 2.54 Å)", "B2": "2 B at 1.84 Å (112° apart), 5 Cr (4 at 2.23 and 1 at 2.24 Å) and 2 W at 2.35 Å"}, "lowest_mixture_of_other_formulas": [{"formula": "W3CrB4", "space_group": "Pmm2", "share_of_atoms": 0.667, "formation_energy_eV_per_atom": -0.395, "structure_is_by_analogy": true}, {"formula": "CrB", "space_group": "I4_1/amd", "share_of_atoms": 0.333, "formation_energy_eV_per_atom": -0.424, "structure_is_from": "the Materials Project"}], "energy_above_that_mixture_meV_per_atom": 0}, "notes_on_the_results": {"notes": ["Another structure of this formula, one from the Materials Project in space group Amm2, lies 3 meV per atom above the crystal, which counts as a tie, and has nearly the same volume.", "It has no gap, as the valence and conduction bands overlap, by at least 0.51 eV.", "With spin–orbit coupling it has no gap, as the valence and conduction bands overlap by at least 0.45 eV. Without it there is none, as they overlap by at least 0.51 eV. The two overlaps come from different k-points, so a change in them needn't all be the coupling's."]}, "run_times": {"relaxation_and_ground_state": ["The learned potential PET-OMat, first guess at the structure, which DFT may not use (8 atoms): 7 s on 4 vCPUs (AMD EPYC).", "r²SCAN single point, 13 runs: from 11 s (8 atoms, 512 k-points, light settings) to 48 s (8 atoms, 1,152 k-points, spin-polarised) on 4 vCPUs (Intel Xeon), summing to 6.0 min.", "r²SCAN single point, 9 runs (spin-polarised): from 14 s (16 atoms, 256 k-points, light settings) to 1.9 min (32 atoms, 144 k-points, light settings) on 16 vCPUs (Intel Xeon), summing to 5.8 min.", "r²SCAN relaxation, 7 runs (spin-polarised): from 16 s (8 atoms, 576 k-points, 8 steps) to 46 s (16 atoms, 540 k-points, 5 steps) on 16 vCPUs (Intel Xeon), summing to 3.7 min.", "r²SCAN single point, 2 runs (spin-polarised, light settings): 7.3 min (16 atoms, 256 k-points) and 8.2 min (8 atoms, 512 k-points) on 4 vCPUs (Intel Xeon).", "r²SCAN single point with band energies, 4 runs (16 atoms, 540 k-points, spin-polarised): from 28 s (bands at 37 k-points) to 2.0 min (bands at 810 k-points) on 16 vCPUs (Intel Xeon), summing to 4.8 min.", "r²SCAN single point with density of states (16 atoms, 189 k-points, 1,512-point k-mesh for the density of states, spin-polarised): 28 s on 16 vCPUs (Intel Xeon).", "r²SCAN+SOC single point with density of states (16 atoms, 189 k-points, 1,512-point k-mesh for the density of states): 2.4 min on 16 vCPUs (Intel Xeon).", "r²SCAN+SOC single point with band energies (16 atoms, 189 k-points, bands at 14 k-points): 31 s on 16 vCPUs (Intel Xeon).", "Together these used 6.2 vCPU-hours."]}}